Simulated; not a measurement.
{"material": "amorphous In₇₀Zn₃₀ oxide", "family": "amorphous oxide semiconductors", "design": {"base": "In", "second": "Zn", "second_percent": 30, "third": null, "third_percent": 0, "fourth": null, "fourth_percent": 0}, "nominal_atomic_percent": {"In": 29.79, "O": 57.45, "Zn": 12.77}, "method": "One cell of this glass, which learned potentials quenched from the melt and DFT then relaxed. One cell's values scatter about the glass's. Springs kept the hot anions from pairing. So fast a quench leaves more disorder than a real glass has, and the composition may really crystallise or unmix. VASP then calculated the cells in r²SCAN+rVV10 at one k-point, without spin. A cell counts as relaxed if no force is over 0.15 eV/Å. A learned potential proposes how the ions follow a strain or a field, and directions in which it slides are pinned. That can leave one cell's modulus a fifth too high. The moduli are Voigt's averages, an upper bound. Neighbours are counted within 1.32 times the cation's usual distance to its three nearest anions, and their means are over the cations. The mean bond length averages each kind of bond's median. The formation energy is from the elements' crystals and molecules, whose runs had their own cutoff and k-meshes, with no correction. The electrons' responses are plain r²SCAN's. ε∞ is from our DFT code, by perturbation theory on a 3×3×3 mesh, with the cells as VASP had relaxed them. The ions' part of κ is VASP's, with Born charges from a finite field at one k-point. The spectrum is VASP's, of independent electrons on a 3×3×3 mesh, with the empty bands raised by HSE06's shift. Tauc's line is fitted where α is 30,000 to 200,000 per cm, and no gap is given where it ends well below the cells' lowest transitions. The index is at 633 nm, from our DFT code's ε∞, with that spectrum's dispersion.", "check_against_measurements": {"summary": "Against measurements on dense films and bulk glasses of oxides and oxynitrides, this method's mean error, and its root-mean-square error in a change, were: density 1% low and 5% (45 cases); Young's modulus 18% low and 21% (29 cases); index 1% high and 3% (34 cases); dielectric constant κ 3% low and 37% (76 cases); Tauc gap 13% low and 23% (31 cases, and 1 with no value). Over amorphous materials of all sorts, they were 1% high and 2% for 50 bond lengths, and 1% high and 13% for 53 coordination numbers. No formation energy or thermal conductivity was compared. Those cases had ε∞ from VASP's finite field at one k-point, so the index and κ with our DFT code's ε∞ haven't been compared with measurements.", "properties": {"density": {"bar": "met", "least_change_taken_as_resolved": "12%"}, "Young's modulus": {"bar": "missed, with an error in a change of 21% (23% among films), against a bar of 11% and 64% for predicting no change", "least_change_taken_as_resolved": "26%"}, "refractive index": {"bar": "missed, with an error in a change of 4.1% among films, against a bar of 3.5% and 19% for predicting no change", "least_change_taken_as_resolved": "7%"}, "dielectric constant κ": {"bar": "missed, with an error in a change of 37% (45% among films), against a bar of 15% and 90% for predicting no change", "least_change_taken_as_resolved": "57%"}, "mean bond length": {"bar": "missed, with an error in a change of 2.7% among films, against a bar of 2% and 22% for predicting no change", "least_change_taken_as_resolved": "4%"}, "mean coordination number": {"bar": "missed, with an error in a change of 13% (15% among films), against a bar of 10% and 69% for predicting no change", "least_change_taken_as_resolved": "17%"}}}, "atoms_in_the_cell": {"In": 30, "O": 58, "Zn": 13}, "density_g_per_cm3": 6.704, "youngs_modulus_gpa": 107.19, "mean_coordination": 5.302, "mean_bond_length_angstrom": 2.123, "formation_energy_ev_per_atom": -1.729, "static_dielectric_constant": 16.012, "refractive_index": 2.237, "bulk_modulus_gpa": 114.464, "shear_modulus_gpa": 39.879, "electronic_dielectric_constant": 4.604, "hse06_gap_between_levels_at_gamma_ev": 2.045, "failures": [], "structure_from_the_learned_potential": {"cubic_cell_side_angstrom": 10.917, "positions_angstrom": {"In": [[0.121, 6.976, 5.069], [3.128, 2.645, 0.655], [10.495, 9.804, 8.969], [8.605, 6.615, 7.438], [3.269, 8.804, 3.95], [3.056, 5.606, 3.368], [5.312, 5.161, 5.744], [10.602, 6.884, 1.832], [2.531, 0.037, 9.196], [5.706, 8.046, 5.995], [8.563, 1.684, 2.692], [5.294, 7.518, 1.716], [10.892, 1.169, 0.379], [2.876, 5.877, 0.052], [0.279, 3.838, 2.308], [10.822, 1.927, 5.584], [5.332, 0.032, 0.817], [8.853, 9.928, 5.743], [9.214, 4.134, 10.461], [7.162, 2.077, 5.945], [8.548, 1.494, 8.694], [0.46, 4.928, 7.553], [3.341, 2.448, 6.048], [6.08, 10.6, 3.913], [8.394, 9.802, 0.932], [2.326, 7.66, 7.338], [5.334, 2.425, 8.766], [2.298, 9.097, 0.886], [5.305, 2.957, 3.397], [6.086, 3.902, 0.299]], "O": [[6.903, 6.37, 6.246], [7.417, 7.465, 9.002], [4.623, 3.79, 7.217], [8.801, 5.849, 3.331], [2.865, 9.652, 7.581], [2.024, 1.178, 5.05], [1.279, 3.11, 6.823], [1.35, 7.316, 0.422], [5.062, 1.92, 10.784], [2.576, 4.474, 1.579], [10.667, 5.155, 0.727], [5.365, 5.333, 2.153], [7.24, 8.934, 4.707], [6.696, 9.778, 10.601], [0.873, 5.704, 3.396], [4.299, 6.758, 7.579], [9.953, 2.993, 3.95], [1.318, 2.033, 1.888], [8.75, 10.28, 7.795], [1.696, 8.573, 5.332], [0.697, 0.363, 7.847], [9.524, 8.003, 6.152], [6.87, 3.878, 4.898], [9.26, 0.141, 10.239], [4.451, 6.831, 4.658], [6.96, 3.132, 2.167], [9.835, 5.339, 6.136], [4.619, 9.755, 5.259], [6.614, 1.155, 7.728], [1.942, 5.539, 9.05], [1.632, 6.041, 6.25], [9.617, 2.718, 1.19], [7.663, 5.293, 0.411], [7.356, 7.92, 1.782], [9.839, 0.02, 2.042], [10.215, 2.593, 9.462], [3.687, 10.17, 10.744], [3.838, 4.008, 4.531], [10.648, 10.776, 5.112], [9.622, 8.056, 0.207], [0.948, 10.258, 10.583], [7.319, 3.146, 9.573], [4.083, 1.61, 2.305], [4.859, 9.525, 2.492], [9.84, 5.588, 8.915], [9.111, 2.277, 6.762], [4.485, 7.224, 10.706], [1.923, 10.031, 2.753], [5.708, 9.171, 7.76], [3.194, 7.444, 2.307], [7.927, 0.681, 4.587], [7.036, 0.274, 2.074], [5.248, 1.541, 4.992], [4.275, 4.283, 10.138], [3.774, 1.273, 7.826], [10.217, 8.199, 3.386], [1.924, 1.898, 10.082], [0.494, 8.057, 8.397]], "Zn": [[8.808, 4.494, 4.77], [2.414, 0.998, 3.154], [0.039, 10.015, 3.325], [0.07, 6.909, 9.889], [1.468, 10.376, 6.192], [7.915, 7.134, 10.833], [7.326, 5.162, 2.409], [3.691, 5.063, 8.369], [7.268, 9.567, 8.807], [4.593, 10.584, 7.07], [5.356, 7.653, 9.05], [8.219, 7.683, 3.609], [0.884, 2.229, 8.491]]}}, "structure_relaxed_by_dft": {"cubic_cell_side_angstrom": 10.896, "positions_angstrom": {"In": [[0.113, 6.966, 5.044], [3.12, 2.635, 0.67], [10.463, 9.747, 8.975], [8.594, 6.606, 7.412], [3.266, 8.78, 3.942], [3.02, 5.595, 3.395], [5.295, 5.168, 5.764], [10.558, 6.887, 1.815], [2.513, 0.031, 9.181], [5.703, 8.052, 5.974], [8.555, 1.688, 2.687], [5.29, 7.489, 1.724], [10.88, 1.169, 0.378], [2.865, 5.87, 0.077], [0.281, 3.84, 2.296], [10.809, 1.923, 5.573], [5.328, 0.033, 0.818], [8.835, 9.92, 5.73], [9.19, 4.126, 10.434], [7.141, 2.086, 5.934], [8.551, 1.485, 8.667], [0.446, 4.913, 7.523], [3.339, 2.442, 6.041], [6.055, 10.605, 3.9], [8.383, 9.784, 0.939], [2.32, 7.625, 7.317], [5.335, 2.399, 8.751], [2.304, 9.072, 0.883], [5.305, 3.004, 3.39], [6.075, 3.894, 0.305]], "O": [[6.901, 6.373, 6.213], [7.385, 7.437, 8.959], [4.636, 3.769, 7.221], [8.823, 5.847, 3.313], [2.851, 9.605, 7.589], [2.023, 1.164, 5.053], [1.29, 3.108, 6.805], [1.337, 7.304, 0.429], [5.055, 1.917, 10.768], [2.552, 4.46, 1.599], [10.646, 5.157, 0.707], [5.356, 5.287, 2.161], [7.213, 8.939, 4.688], [6.679, 9.74, 10.59], [0.858, 5.702, 3.388], [4.294, 6.712, 7.54], [9.95, 2.987, 3.94], [1.324, 2.023, 1.896], [8.738, 10.253, 7.784], [1.691, 8.545, 5.31], [0.679, 0.346, 7.843], [9.495, 7.993, 6.116], [6.855, 3.893, 4.894], [9.234, 0.149, 10.227], [4.451, 6.845, 4.631], [6.973, 3.13, 2.164], [9.815, 5.333, 6.114], [4.598, 9.76, 5.246], [6.613, 1.132, 7.709], [1.919, 5.538, 9.038], [1.632, 6.011, 6.216], [9.607, 2.726, 1.182], [7.642, 5.291, 0.404], [7.345, 7.885, 1.788], [9.827, 0.033, 2.041], [10.203, 2.596, 9.433], [3.68, 10.172, 10.728], [3.822, 4.015, 4.55], [10.624, 10.764, 5.105], [9.596, 8.07, 0.18], [0.947, 10.225, 10.571], [7.306, 3.13, 9.555], [4.101, 1.614, 2.315], [4.849, 9.495, 2.481], [9.799, 5.562, 8.885], [9.092, 2.291, 6.741], [4.47, 7.223, 10.687], [1.935, 10.007, 2.746], [5.688, 9.154, 7.741], [3.185, 7.406, 2.289], [7.91, 0.694, 4.579], [7.031, 0.275, 2.066], [5.234, 1.564, 4.983], [4.25, 4.283, 10.146], [3.754, 1.268, 7.823], [10.192, 8.205, 3.368], [1.914, 1.894, 10.077], [0.476, 8.01, 8.356]], "Zn": [[8.797, 4.476, 4.752], [2.431, 0.99, 3.158], [0.059, 10.013, 3.322], [0.1, 6.837, 9.858], [1.455, 10.336, 6.191], [7.889, 7.129, 10.79], [7.338, 5.163, 2.402], [3.677, 5.032, 8.375], [7.246, 9.552, 8.789], [4.562, 10.561, 7.057], [5.34, 7.619, 9.022], [8.205, 7.675, 3.621], [0.897, 2.222, 8.469]]}}, "run_times": ["melt and quench on the learned potential PET-MAD-S 1.6 (99 atoms): 3,700 s on 16 vCPUs (AMD EPYC).", "r²SCAN response to a field in our DFT code, 4 runs (101 atoms): 30 to 34 s each on one H100."]}